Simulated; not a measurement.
{"formula": "InTiS2", "space_group": "P3m1", "property": "one free layer's structure and bands, and the energy to peel it off the crystal", "method": {"name": "r²SCAN+rVV10", "program": "dft", "known_error": "In our tests its exfoliation energies lay within the wide scatter of measurements for three crystals and 35% under the one measurement for a fourth, and of gapless layers only graphene has been compared, whose work function it put 0.3 eV too low."}, "notes": ["The layer is polar, so its work functions are for its lower face and then its upper one, by the heights in its structure.", "The layer's values leave out spin–orbit coupling.", "The layer was relaxed with about 14 Å of vacuum between its images, keeping its symmetry, and wasn't tested for distortions or unstable vibrations. Its cell is converged to about 0.3% by its stress, with any steps made between relaxations in fixed cells.", "The space group and the ground state are the bulk crystal's, as are the sizes of the errors in the later notes, though their warnings about the method hold for the layer too."], "caution": "Some of these results are doubtful; see the notes after them.", "values": {"exfoliation_energy_meV_per_Å2": 43.0, "exfoliation_energy_meV_per_atom": 106, "exfoliation_energy_from_a_better_stacking_meV_per_Å2": 48.8, "layer_band_gap_eV": 0.0, "layer_states_at_fermi_level_per_eV_per_atom": 0.46, "layer_work_function_eV": [5.49, 3.54], "layer_step_in_vacuum_level_eV": 1.95, "layer_magnetic_order": "none", "layer_thickness_between_outermost_nuclei_Å": 5.54, "layer_strain_when_freed_percent": 0.4, "layer_spacing_in_the_crystal_Å": 8.44, "shortest_contact_between_layers_Å": 3.38}, "structure": {"free_layer": {"layer_group_in_its_standard_setting": "p3m1", "cell": {"a": 3.383, "b": 3.383, "gamma": 120.0}, "columns": ["element", "x", "y", "height_Å"], "atoms": [["In", 0.0, 0.0, 2.768], ["Ti", 0.6667, 0.3333, -1.381], ["S", 0.3333, 0.6667, -2.768], ["S", 0.0, 0.0, 0.092]], "relaxed_in": "r²SCAN+rVV10"}, "bulk_crystal": {"cell": {"a": 3.371, "c": 8.443}, "sites": [["In", "1a", 0, 0, 0], ["Ti", "1b", "1/3", "2/3", 0.498], ["S", "1a", 0, 0, 0.6689], ["S", "1c", "2/3", "1/3", 0.3277]], "relaxed_in": "r²SCAN+rVV10", "starting_structure": "a calculated one from the Alexandria database"}}, "ground_state": {"method": "r²SCAN+rVV10", "program": "dft", "energy_above_hull_meV_per_atom": 35, "magnetic_order": "none"}, "notes_on_the_results": {"notes": ["By an estimate from runs of rigid layers, the crystal would gain 5.9 meV/Å² by sliding its layers to another stacking.", "The shortest contact between the crystal's layers is In–S, which may be partly a chemical bond, unlike those in the van der Waals crystals of our tests.", "The longer bonds between the layers would make the crystal count as three-dimensional if all were about 0.1 Å shorter, so calling it layered says little about how firmly the layers hold.", "The remaining notes are on the crystal's structure and ground state.", "Another structure of this formula, one from Alexandria in space group R-3m, lies 14 meV per atom below the crystal."]}, "run_times": {"this_property": ["r²SCAN+rVV10 single point, 8 runs (4 atoms): from 14 s (256 k-points, cell with vacuum) to 65 s (2,312 k-points) on 4 vCPUs (Intel Xeon), summing to 4.2 min.", "r²SCAN+rVV10 single point, 10 runs (4 atoms, 2,312 k-points): 11 to 26 s each on 16 vCPUs, summing to 2.5 min.", "r²SCAN+rVV10 relaxation in a fixed cell, 3 runs (4 atoms, 289 k-points, cell with vacuum, 4 steps): 16 to 22 s each on 4 vCPUs (Intel Xeon), summing to 55 s.", "r²SCAN+rVV10 single point with band energies (4 atoms, 256 k-points, bands at 168 k-points, cell with vacuum): 8 s on 16 vCPUs (Intel Xeon).", "Together these used 63 vCPU-minutes."]}}